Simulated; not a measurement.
{"formula": "Hf2MoNi", "space_group": "P4/mmm", "property": "orbital make-up of the electronic states", "method": {"name": "r²SCAN, with Löwdin's projections of the states", "program": "our DFT code", "known_error": "In our tests on 61 crystals, our DFT code and VASP agreed within 0.05 eV on a centre and 1 point on a share nine times in ten, but another choice of orbitals often changes a share by 10 to 60% of itself, and typically moves a centre by 0.1 eV, or by 0.3 for an early metal's d and 0.7 for a metal's p."}, "notes": ["Our DFT code projects the states on free atoms' orbitals, made orthogonal by Löwdin's method, and our own script averages over energy, so counts and shares are approximate.", "A shell's centre is the mean energy of the middle 80% of its filled states, over all its element's atoms, and its marks are the means around their 10% and 90% points. Its count includes its share of the bonds, so a formally empty shell has one too.", "Energies are from the Fermi level, and states are counted down to −12 eV, or −17 for Hf 5d and Mo 4d. A shell may have gaps between its marks, so its centre is a mean and needn't be a level. Weight in a distant band can pull a mark far out, and the centre too.", "Densities of states are of both spins, and are converged to about 5%, except beside narrow peaks and in dips. Those at the Fermi level are averaged over about 0.1 eV, so beside a steep edge they take in its tail.", "The rest of the states lies in shells that aren't named, such as most elements' outer s, or in no orbital, as between the atoms. Most metals' empty p shells aren't projected on, so their neighbours' counts and shares take in part of that weight.", "These states are calculated without spin–orbit coupling, which would split Hf 5d."], "values": {"filled_shells": {"Hf 5d": {"electrons_per_atom": 3.0, "centre_eV": -2.17, "lower_mark_eV": -4.0, "upper_mark_eV": -0.5}, "Mo 4d": {"electrons_per_atom": 5.5, "centre_eV": -1.68, "lower_mark_eV": -3.5, "upper_mark_eV": -0.4}, "Ni 3d": {"electrons_per_atom": 8.8, "centre_eV": -2.2, "lower_mark_eV": -3.2, "upper_mark_eV": -1.1}}, "states_at_the_fermi_level_per_eV_per_atom": 0.79, "mean_states_per_eV_per_atom_in_ranges_from_the_fermi_level": {"−1.5 to 0 eV": 1.16, "−0.3 to 0 eV": 0.82, "0 to 0.3 eV": 0.78, "0 to 1.5 eV": 0.69}, "shares_at_the_fermi_level_percent": {"Hf 5d": 38, "Mo 4d": 35, "Ni 3d": 13, "the rest": 14}, "states_at_the_fermi_level_per_eV_per_atom_of_its_element": {"Hf 5d": 0.59, "Mo 4d": 1.11, "Ni 3d": 0.41}}, "structure": {"cell": {"a": 3.271, "c": 6.359}, "sites": [["Hf", "2g", 0, 0, 0.2526], ["Mo", "1c", 0.5, 0.5, 0], ["Ni", "1d", 0.5, 0.5, 0.5]], "relaxed_in": "r²SCAN", "starting_structure": "a calculated one from the Alexandria database"}, "ground_state": {"method": "r²SCAN", "program": "our DFT code", "energy_above_hull_meV_per_atom": 80, "magnetic_order": "none"}, "notes_on_the_results": {"notes": ["Within 1.5 eV of the Fermi level the density of states, per eV and atom and averaged over about 0.1 eV, is highest (1.65) at the lower end of that range. Within 1.5 eV of the Fermi level it is lowest (0.23) at the upper end of that range."]}, "run_times": {"this_property": ["Our DFT code, r²SCAN single point with density of states (4 atoms, 726 k-points, 4,400-point k-mesh for the density of states): 31 s on 4 vCPUs (AMD EPYC)."]}}